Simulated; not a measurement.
{"material": "amorphous Ta₀.₆Al₀.₄O₂.₁ on InGaAs₂", "family": "amorphous insulators on silicon, germanium and other cubic channels", "design": {"channel": "InGaAs2", "host": "Ta", "guest": "Al", "share": 0.4, "nitrogen": 0}, "what": "one periodic stack of amorphous Ta₀.₆Al₀.₄O₂.₁ and InGaAs₂(001), with two interfaces", "formula": "Al19Ga24In24Ta29As40O113", "method": "A stack is periodic, with two abrupt interfaces on InGaAs₂(001), and has no native oxide, interlayer, hydrogen or fixed charge. Both of the channel's faces end in Ga and In. The insulator has just enough extra anions to take the electrons of the faces' cut bonds. The channel is an unstrained, ordered cell of eight atoms, and not a random alloy. The insulator was melted and quenched between the faces by the learned potential PET-MAD, with every mass set to 25 u, under restraints that keep the channel whole, its back bonds free of anions, the anions apart and the film unpolarised. Then r²SCAN relaxed it for up to about eight steps at one k-point, with the channel's inner planes held, and lined up the two sides by the potentials at their atoms. The insulator's edges are medians over 6 cells of the glass alone, which PET-MAD quenched and r²SCAN relaxed. They are from PBE0 with 1/ε∞ of exact exchange, in one snapshot of PET-MAD's zero-point and 300 K vibrations. The channel's edges are HSE06's at r²SCAN's lattice, with the valence edge raised as spin–orbit coupling raises r²SCAN's. The code is our DFT code, but for the channel's lattice and spin–orbit shift and the glass's ε∞, which are VASP's.", "check_against_measurements": {"summary": "This method failed its check, against internal photoemission from one group on 12 channels and photoemission from seven groups on silicon. Between channels, a change in the insulator's conduction edge over the channel's valence edge was 0.68 eV off (root mean square), where 0.5 was allowed and predicting no change gives 0.70. A change of insulator was 0.69 eV off for electrons, against 0.64, and 0.87 for holes, against 0.92. Without silica, both were about twice as far off as predicting no change. Against internal photoemission, the conduction edges of insulators other than silica lay 0.5 eV too low on silicon, on average, and 0.5 eV too high on germanium. Barriers for holes were 0.7 eV too high on average, and Al₂O₃'s and HfO₂'s on silicon 0.9 to 2.3 eV too high. Nine of the alloy channels weren't compared, SiGe among them. The channel's gap, which the barrier for electrons subtracts, is unchecked, as are the density, the permittivity and the bonds.", "properties": {}}, "caveats": ["The potential feels no long-range field, and it sets where the ions near the interface end up, and so the interface's dipole. Melting eight pairs again in r²SCAN moved their mean barriers by up to 0.7 eV, and the standard errors leave that out.", "A stack has a gap if r²SCAN gives it over 0.3 eV at its one k-point. The others are averaged in, and the mean is unsound if they are the majority.", "By our own rule, a cell is partly crystallised if its cations' strongest Bragg peak is over half a perfect crystal's. Glassy ones have 0.15 to 0.4 of it, and some lie between.", "The hybrid's gaps of these glasses can miss those of real films by about 2 eV either way. Silica's is 9.9 eV against a measured 8.9 (Afanas'ev and Stesmans, 2000)."], "this_stack": {"electron_barrier_ev": 2.348, "hole_barrier_ev": 3.5, "r2scan_gap_at_one_k_point_ev": 1.38}, "mean_of_all_stacks": {"electron_barrier_ev": 2.43, "hole_barrier_ev": 3.416, "percent_with_a_gap": 100.0}, "partly_crystallised": false, "strongest_bragg_peak_of_the_cations": 0.195, "mean_atom_of_the_channel_faces": {"bonds_to_insulator_anions": 2.312, "bonds_to_insulator_cations": 0.25, "bonds_along_the_face": 0.0, "share_with_under_four_bonds": 0.062}, "largest_force_left_ev_angstrom": 0.116, "quench_ps": 13.8, "structure_from_learned_potential": {"lattice_angstrom": [[11.782, 0.0, 0.0], [0.0, 11.782, 0.0], [0.0, 0.0, 33.201]], "sites_fractional": [["Ga", 0.0168, 0.0295, 0.4338], ["In", 0.248, 0.2635, 0.4477], ["Ga", 0.01, 0.5212, 0.4316], ["In", 0.2922, 0.7779, 0.442], ["Ga", 0.4836, 0.9859, 0.4392], ["In", 0.7384, 0.2723, 0.4525], ["Ga", 0.4955, 0.5138, 0.4421], ["In", 0.8062, 0.7541, 0.4648], ["As", 0.1223, 0.3804, 0.3982], ["As", 0.3781, 0.1329, 0.3979], ["As", 0.119, 0.8732, 0.4005], ["As", 0.3929, 0.6369, 0.3947], ["As", 0.6089, 0.3778, 0.4001], ["As", 0.8731, 0.1437, 0.3998], ["As", 0.6309, 0.8654, 0.4059], ["As", 0.8763, 0.6418, 0.3985], ["Ga", 0.998, 0.2512, 0.3543], ["In", 0.2506, 0.0021, 0.355], ["Ga", 0.004, 0.7566, 0.3541], ["In", 0.2574, 0.5086, 0.3537], ["Ga", 0.4978, 0.2474, 0.3548], ["In", 0.7463, 0.9985, 0.3575], ["Ga", 0.5143, 0.7602, 0.3553], ["In", 0.7459, 0.4992, 0.3553], ["As", 0.1151, 0.125, 0.3105], ["As", 0.385, 0.375, 0.3105], ["As", 0.1151, 0.625, 0.3105], ["As", 0.385, 0.875, 0.3105], ["As", 0.6151, 0.125, 0.3105], ["As", 0.885, 0.375, 0.3105], ["As", 0.6151, 0.625, 0.3105], ["As", 0.885, 0.875, 0.3105], ["Ga", 0.0, 0.0, 0.2661], ["In", 0.25, 0.25, 0.2661], ["Ga", 0.0, 0.5, 0.2661], ["In", 0.25, 0.75, 0.2661], ["Ga", 0.5, 0.0, 0.2661], ["In", 0.75, 0.25, 0.2661], ["Ga", 0.5, 0.5, 0.2661], ["In", 0.75, 0.75, 0.2661], ["As", 0.1151, 0.375, 0.2218], ["As", 0.385, 0.125, 0.2218], ["As", 0.1151, 0.875, 0.2218], ["As", 0.385, 0.625, 0.2218], ["As", 0.6151, 0.375, 0.2218], ["As", 0.885, 0.125, 0.2218], ["As", 0.6151, 0.875, 0.2218], ["As", 0.885, 0.625, 0.2218], ["Ga", 0.0, 0.25, 0.1774], ["In", 0.25, 0.0, 0.1774], ["Ga", 0.0, 0.75, 0.1774], ["In", 0.25, 0.5, 0.1774], ["Ga", 0.5, 0.25, 0.1774], ["In", 0.75, 0.0, 0.1774], ["Ga", 0.5, 0.75, 0.1774], ["In", 0.75, 0.5, 0.1774], ["As", 0.1151, 0.125, 0.1331], ["As", 0.385, 0.375, 0.1331], ["As", 0.1151, 0.625, 0.1331], ["As", 0.385, 0.875, 0.1331], ["As", 0.6151, 0.125, 0.1331], ["As", 0.885, 0.375, 0.1331], ["As", 0.6151, 0.625, 0.1331], ["As", 0.885, 0.875, 0.1331], ["Ga", 0.9956, 0.9991, 0.0917], ["In", 0.2536, 0.2517, 0.0876], ["Ga", 0.0033, 0.5036, 0.0879], ["In", 0.2525, 0.7475, 0.0863], ["Ga", 0.4978, 0.9966, 0.0859], ["In", 0.749, 0.2502, 0.0927], ["Ga", 0.4959, 0.5052, 0.0885], ["In", 0.7469, 0.754, 0.0856], ["As", 0.1228, 0.3838, 0.0436], ["As", 0.392, 0.1311, 0.0407], ["As", 0.1069, 0.878, 0.0471], ["As", 0.389, 0.628, 0.038], ["As", 0.6247, 0.3836, 0.052], ["As", 0.8718, 0.116, 0.0517], ["As", 0.618, 0.8823, 0.0372], ["As", 0.8885, 0.627, 0.0409], ["Ga", 0.983, 0.254, 0.0155], ["In", 0.2138, 0.0331, 0.0078], ["Ga", 0.9798, 0.7781, 0.0001], ["In", 0.2552, 0.5011, 0.9922], ["Ga", 0.5311, 0.2583, 0.0035], ["In", 0.744, 0.0324, 0.9924], ["Ga", 0.5363, 0.7271, 0.993], ["In", 0.7664, 0.481, 0.0017], ["Al", 0.8352, 0.0262, 0.5101], ["O", 0.1761, 0.0496, 0.7811], ["Ta", 0.9143, 0.6642, 0.6808], ["Ta", 0.2885, 0.0243, 0.7445], ["O", 0.0776, 0.1434, 0.9901], ["Al", 0.8782, 0.2145, 0.8528], ["O", 0.2246, 0.6559, 0.4841], ["O", 0.1939, 0.9809, 0.6997], ["O", 0.6879, 0.8707, 0.6166], ["Ta", 0.4671, 0.4632, 0.7575], ["O", 0.1606, 0.5833, 0.9524], ["Ta", 0.0519, 0.2735, 0.6526], ["Ta", 0.5955, 0.6445, 0.9005], ["O", 0.8193, 0.0868, 0.8324], ["Al", 0.1063, 0.6214, 0.7531], ["O", 0.5843, 0.1825, 0.8319], ["O", 0.9706, 0.0308, 0.4894], ["O", 0.2324, 0.9457, 0.856], ["O", 0.9569, 0.6175, 0.7379], ["O", 0.9518, 0.1995, 0.547], ["Ta", 0.4703, 0.5028, 0.5868], ["O", 0.6093, 0.5223, 0.562], ["O", 0.7025, 0.2028, 0.7525], ["O", 0.8262, 0.788, 0.6684], ["Ta", 0.0933, 0.1445, 0.5128], ["O", 0.6082, 0.7169, 0.6949], ["Al", 0.82, 0.265, 0.5352], ["O", 0.3821, 0.9023, 0.4669], ["Ta", 0.054, 0.4993, 0.8428], ["Al", 0.4548, 0.7067, 0.8126], ["O", 0.9695, 0.1513, 0.6316], ["O", 0.5179, 0.8954, 0.682], ["O", 0.4297, 0.5918, 0.6311], ["O", 0.3825, 0.0525, 0.8023], ["O", 0.0327, 0.8854, 0.8291], ["O", 0.8786, 0.1578, 0.7181], ["O", 0.6026, 0.3249, 0.4942], ["O", 0.4173, 0.9754, 0.9156], ["O", 0.3518, 0.9848, 0.59], ["O", 0.6297, 0.0104, 0.776], ["O", 0.1126, 0.3176, 0.71], ["Al", 0.6691, 0.589, 0.7115], ["O", 0.8653, 0.8831, 0.9836], ["Al", 0.6402, 0.6126, 0.5212], ["O", 0.1613, 0.5435, 0.5446], ["O", 0.9729, 0.5952, 0.6363], ["O", 0.9853, 0.7501, 0.9425], ["O", 0.0875, 0.2755, 0.924], ["O", 0.1508, 0.8893, 0.6167], ["Ta", 0.2643, 0.2968, 0.7007], ["O", 0.3616, 0.8813, 0.7446], ["Al", 0.5481, 0.4624, 0.9561], ["Ta", 0.8292, 0.836, 0.9288], ["Ta", 0.6194, 0.2482, 0.6171], ["O", 0.5367, 0.7706, 0.7713], ["Al", 0.6616, 0.2721, 0.7981], ["O", 0.2337, 0.0682, 0.525], ["O", 0.3396, 0.1587, 0.7213], ["O", 0.1835, 0.5898, 0.7098], ["O", 0.3117, 0.421, 0.6681], ["O", 0.991, 0.1322, 0.8756], ["O", 0.791, 0.5656, 0.6844], ["O", 0.3636, 0.4648, 0.4705], ["O", 0.5201, 0.3705, 0.617], ["O", 0.0102, 0.683, 0.5636], ["O", 0.1832, 0.8247, 0.5346], ["O", 0.6913, 0.9331, 0.9372], ["Ta", 0.2655, 0.925, 0.9188], ["Al", 0.1046, 0.6765, 0.9188], ["Al", 0.773, 0.2685, 0.9504], ["O", 0.5761, 0.9454, 0.8618], ["Ta", 0.5098, 0.2059, 0.5067], ["Ta", 0.084, 0.7004, 0.5143], ["O", 0.8709, 0.3331, 0.9868], ["O", 0.406, 0.6223, 0.717], ["O", 0.3688, 0.2407, 0.4906], ["O", 0.7864, 0.6134, 0.5062], ["O", 0.1402, 0.2888, 0.506], ["Al", 0.2429, 0.0722, 0.8288], ["O", 0.7284, 0.0232, 0.6843], ["O", 0.2209, 0.1934, 0.8534], ["O", 0.3582, 0.4192, 0.5573], ["O", 0.3379, 0.3767, 0.7455], ["Ta", 0.5392, 0.0405, 0.8194], ["O", 0.7373, 0.2608, 0.5797], ["O", 0.128, 0.1249, 0.455], ["Al", 0.122, 0.2856, 0.8713], ["O", 0.4377, 0.569, 0.7968], ["O", 0.7797, 0.3157, 0.8256], ["O", 0.8801, 0.9114, 0.8851], ["O", 0.8304, 0.0049, 0.565], ["O", 0.5667, 0.9735, 0.5554], ["O", 0.0067, 0.5516, 0.4857], ["Ta", 0.2124, 0.954, 0.565], ["Ta", 0.7669, 0.0466, 0.74], ["O", 0.5572, 0.1061, 0.6298], ["O", 0.7287, 0.6338, 0.76], ["O", 0.9326, 0.471, 0.5619], ["O", 0.6911, 0.5255, 0.8756], ["O", 0.8833, 0.5225, 0.8179], ["O", 0.4913, 0.534, 0.9144], ["Ta", 0.2912, 0.5811, 0.6677], ["Ta", 0.8831, 0.9402, 0.8245], ["O", 0.3266, 0.7623, 0.8278], ["Ta", 0.0542, 0.5354, 0.5906], ["Al", 0.6934, 0.7777, 0.7728], ["O", 0.5755, 0.4791, 0.7163], ["O", 0.1914, 0.5992, 0.6251], ["O", 0.2057, 0.2139, 0.654], ["Ta", 0.8029, 0.2956, 0.7084], ["O", 0.1422, 0.7402, 0.7828], ["Al", 0.8851, 0.5035, 0.5133], ["O", 0.0904, 0.6575, 0.8629], ["O", 0.2758, 0.894, 0.9731], ["O", 0.9196, 0.3483, 0.6753], ["Ta", 0.1755, 0.8495, 0.669], ["Ta", 0.4564, 0.775, 0.7152], ["O", 0.4094, 0.6222, 0.5445], ["Al", 0.8498, 0.5423, 0.7671], ["O", 0.5488, 0.7092, 0.8537], ["O", 0.9392, 0.5098, 0.8912], ["O", 0.0817, 0.3842, 0.6149], ["O", 0.5564, 0.3694, 0.7878], ["O", 0.0515, 0.774, 0.6881], ["O", 0.0719, 0.0392, 0.5677], ["O", 0.3131, 0.7684, 0.6743], ["O", 0.1037, 0.5168, 0.7904], ["O", 0.1737, 0.4277, 0.8666], ["O", 0.6548, 0.1857, 0.9759], ["O", 0.4472, 0.3736, 0.9778], ["Ta", 0.8178, 0.4396, 0.8658], ["O", 0.9906, 0.3312, 0.845], ["O", 0.5035, 0.1885, 0.5641], ["Ta", 0.6908, 0.8849, 0.5596], ["O", 0.2067, 0.7814, 0.9024], ["O", 0.5297, 0.7729, 0.9353], ["O", 0.7274, 0.871, 0.7331], ["O", 0.766, 0.1558, 0.5024], ["O", 0.6834, 0.3981, 0.952], ["O", 0.7467, 0.7081, 0.9163], ["O", 0.982, 0.7792, 0.484], ["O", 0.764, 0.8957, 0.5035], ["O", 0.6904, 0.2804, 0.667], ["O", 0.8073, 0.4119, 0.7466], ["Al", 0.4814, 0.0541, 0.588], ["Al", 0.9413, 0.0915, 0.5851], ["Ta", 0.0219, 0.1357, 0.9313], ["O", 0.1415, 0.0242, 0.9281], ["O", 0.6104, 0.593, 0.9773], ["Ta", 0.6799, 0.8716, 0.674], ["O", 0.7753, 0.827, 0.8135], ["O", 0.5546, 0.0841, 0.475], ["O", 0.6384, 0.7461, 0.5457], ["O", 0.8166, 0.2942, 0.8978], ["Al", 0.5534, 0.9139, 0.9135], ["O", 0.8353, 0.3703, 0.4974], ["Ta", 0.3084, 0.5313, 0.518], ["O", 0.8659, 0.1323, 0.9504], ["O", 0.89, 0.983, 0.7677], ["O", 0.572, 0.6021, 0.476], ["Ta", 0.171, 0.7914, 0.8353]]}, "structure_after_r2scan": {"lattice_angstrom": [[11.782, 0.0, 0.0], [0.0, 11.782, 0.0], [0.0, 0.0, 33.201]], "sites_fractional": [["Ga", 0.0182, 0.0254, 0.4333], ["In", 0.2573, 0.259, 0.4489], ["Ga", 0.0138, 0.516, 0.4308], ["In", 0.2918, 0.7706, 0.4422], ["Ga", 0.4855, 0.9792, 0.4373], ["In", 0.7423, 0.2631, 0.4517], ["Ga", 0.496, 0.5032, 0.4414], ["In", 0.8098, 0.7445, 0.4647], ["As", 0.1241, 0.3726, 0.3992], ["As", 0.3811, 0.1298, 0.3977], ["As", 0.1193, 0.8685, 0.4012], ["As", 0.3944, 0.6312, 0.3949], ["As", 0.6108, 0.3703, 0.3997], ["As", 0.8746, 0.1393, 0.3992], ["As", 0.6322, 0.8571, 0.4057], ["As", 0.8798, 0.6375, 0.3983], ["Ga", 0.9981, 0.2502, 0.3541], ["In", 0.2493, 0.0004, 0.3555], ["Ga", 0.0043, 0.7554, 0.3538], ["In", 0.2545, 0.5055, 0.3544], ["Ga", 0.4974, 0.2461, 0.3541], ["In", 0.744, 0.9951, 0.3577], ["Ga", 0.5128, 0.7578, 0.355], ["In", 0.7449, 0.4973, 0.3556], ["As", 0.1151, 0.125, 0.3105], ["As", 0.385, 0.375, 0.3105], ["As", 0.1151, 0.625, 0.3105], ["As", 0.385, 0.875, 0.3105], ["As", 0.6151, 0.125, 0.3105], ["As", 0.885, 0.375, 0.3105], ["As", 0.6151, 0.625, 0.3105], ["As", 0.885, 0.875, 0.3105], ["Ga", 0.0, 0.0, 0.2661], ["In", 0.25, 0.25, 0.2661], ["Ga", 0.0, 0.5, 0.2661], ["In", 0.25, 0.75, 0.2661], ["Ga", 0.5, 0.0, 0.2661], ["In", 0.75, 0.25, 0.2661], ["Ga", 0.5, 0.5, 0.2661], ["In", 0.75, 0.75, 0.2661], ["As", 0.1151, 0.375, 0.2218], ["As", 0.385, 0.125, 0.2218], ["As", 0.1151, 0.875, 0.2218], ["As", 0.385, 0.625, 0.2218], ["As", 0.6151, 0.375, 0.2218], ["As", 0.885, 0.125, 0.2218], ["As", 0.6151, 0.875, 0.2218], ["As", 0.885, 0.625, 0.2218], ["Ga", 0.0, 0.25, 0.1774], ["In", 0.25, 0.0, 0.1774], ["Ga", 0.0, 0.75, 0.1774], ["In", 0.25, 0.5, 0.1774], ["Ga", 0.5, 0.25, 0.1774], ["In", 0.75, 0.0, 0.1774], ["Ga", 0.5, 0.75, 0.1774], ["In", 0.75, 0.5, 0.1774], ["As", 0.1151, 0.125, 0.1331], ["As", 0.385, 0.375, 0.1331], ["As", 0.1151, 0.625, 0.1331], ["As", 0.385, 0.875, 0.1331], ["As", 0.6151, 0.125, 0.1331], ["As", 0.885, 0.375, 0.1331], ["As", 0.6151, 0.625, 0.1331], ["As", 0.885, 0.875, 0.1331], ["Ga", 0.9969, 0.9976, 0.0917], ["In", 0.2546, 0.2493, 0.0881], ["Ga", 0.0043, 0.5012, 0.0882], ["In", 0.2546, 0.7446, 0.0863], ["Ga", 0.4997, 0.9935, 0.0862], ["In", 0.7499, 0.2489, 0.093], ["Ga", 0.4964, 0.5037, 0.0885], ["In", 0.7476, 0.752, 0.0857], ["As", 0.1219, 0.3785, 0.0439], ["As", 0.3906, 0.1252, 0.041], ["As", 0.1048, 0.8712, 0.0474], ["As", 0.3861, 0.6198, 0.0376], ["As", 0.6217, 0.3784, 0.0516], ["As", 0.869, 0.11, 0.0523], ["As", 0.614, 0.8736, 0.0366], ["As", 0.8868, 0.6209, 0.0411], ["Ga", 0.9815, 0.2479, 0.017], ["In", 0.2172, 0.0207, 0.0081], ["Ga", 0.9793, 0.7696, 0.0006], ["In", 0.2604, 0.4831, 0.9915], ["Ga", 0.5291, 0.2496, 0.0038], ["In", 0.7425, 0.0218, 0.9936], ["Ga", 0.5309, 0.7161, 0.9926], ["In", 0.7649, 0.4735, 0.0014], ["Al", 0.8374, 0.0169, 0.5101], ["O", 0.1747, 0.0308, 0.7811], ["Ta", 0.9165, 0.6396, 0.6824], ["Ta", 0.2877, 0.0019, 0.745], ["O", 0.0767, 0.1336, 0.9923], ["Al", 0.8787, 0.1994, 0.8553], ["O", 0.2268, 0.6424, 0.4839], ["O", 0.1918, 0.9547, 0.7009], ["O", 0.6977, 0.8522, 0.6171], ["Ta", 0.4688, 0.4424, 0.7595], ["O", 0.1651, 0.57, 0.9526], ["Ta", 0.0548, 0.2576, 0.6531], ["Ta", 0.5947, 0.6303, 0.9015], ["O", 0.8235, 0.0708, 0.8348], ["Al", 0.1103, 0.5997, 0.7553], ["O", 0.5837, 0.1637, 0.8327], ["O", 0.9721, 0.0242, 0.4886], ["O", 0.2299, 0.9299, 0.8564], ["O", 0.9612, 0.5954, 0.7394], ["O", 0.9559, 0.1878, 0.5467], ["Ta", 0.4726, 0.4899, 0.5861], ["O", 0.6123, 0.5104, 0.5615], ["O", 0.7033, 0.1862, 0.7541], ["O", 0.8266, 0.7631, 0.6716], ["Ta", 0.0977, 0.1355, 0.5122], ["O", 0.6112, 0.6948, 0.6959], ["Al", 0.8249, 0.2551, 0.5353], ["O", 0.3825, 0.8975, 0.4652], ["Ta", 0.0578, 0.4794, 0.845], ["Al", 0.4534, 0.6875, 0.8135], ["O", 0.9721, 0.1369, 0.6316], ["O", 0.5187, 0.8702, 0.68], ["O", 0.428, 0.5757, 0.6306], ["O", 0.3807, 0.0343, 0.8021], ["O", 0.0309, 0.8658, 0.8289], ["O", 0.875, 0.1379, 0.7173], ["O", 0.6048, 0.3163, 0.4921], ["O", 0.4165, 0.9655, 0.9151], ["O", 0.3564, 0.979, 0.5882], ["O", 0.6267, 0.9939, 0.7765], ["O", 0.1196, 0.2934, 0.7105], ["Al", 0.6726, 0.5684, 0.7136], ["O", 0.8647, 0.8738, 0.9842], ["Al", 0.6433, 0.5998, 0.5205], ["O", 0.1642, 0.5288, 0.5453], ["O", 0.9684, 0.5748, 0.6358], ["O", 0.9846, 0.7371, 0.9434], ["O", 0.0895, 0.263, 0.9266], ["O", 0.158, 0.8763, 0.6161], ["Ta", 0.2699, 0.2736, 0.6994], ["O", 0.3655, 0.8616, 0.7446], ["Al", 0.5454, 0.4502, 0.956], ["Ta", 0.8263, 0.8245, 0.9302], ["Ta", 0.6247, 0.2363, 0.617], ["O", 0.5369, 0.7477, 0.7717], ["Al", 0.6635, 0.2545, 0.8002], ["O", 0.2342, 0.0496, 0.5213], ["O", 0.3401, 0.1322, 0.7195], ["O", 0.1861, 0.5682, 0.7114], ["O", 0.3125, 0.4023, 0.6676], ["O", 0.9992, 0.1255, 0.8776], ["O", 0.793, 0.5403, 0.6861], ["O", 0.3627, 0.4486, 0.4693], ["O", 0.5249, 0.358, 0.6164], ["O", 0.0131, 0.6689, 0.5639], ["O", 0.1883, 0.8105, 0.5348], ["O", 0.6891, 0.9216, 0.9371], ["Ta", 0.2655, 0.9125, 0.9196], ["Al", 0.1034, 0.6626, 0.9203], ["Al", 0.7714, 0.2568, 0.9519], ["O", 0.5753, 0.9267, 0.8618], ["Ta", 0.5206, 0.1925, 0.5059], ["Ta", 0.0876, 0.6886, 0.5145], ["O", 0.8688, 0.3247, 0.9875], ["O", 0.4086, 0.6013, 0.7162], ["O", 0.3773, 0.2227, 0.4919], ["O", 0.7893, 0.6005, 0.5052], ["O", 0.1514, 0.2783, 0.5075], ["Al", 0.242, 0.055, 0.8286], ["O", 0.7274, 0.0017, 0.6846], ["O", 0.2205, 0.1763, 0.8532], ["O", 0.3618, 0.405, 0.5569], ["O", 0.3471, 0.3493, 0.7445], ["Ta", 0.5367, 0.0228, 0.8201], ["O", 0.7444, 0.2509, 0.5803], ["O", 0.1261, 0.1256, 0.4539], ["Al", 0.1164, 0.2607, 0.8728], ["O", 0.4294, 0.5516, 0.7966], ["O", 0.7803, 0.2991, 0.8276], ["O", 0.8805, 0.8969, 0.886], ["O", 0.8361, 0.9927, 0.5648], ["O", 0.5736, 0.9598, 0.5564], ["O", 0.0103, 0.5413, 0.4855], ["Ta", 0.2176, 0.9428, 0.5639], ["Ta", 0.7643, 0.0279, 0.7406], ["O", 0.561, 0.0953, 0.6305], ["O", 0.733, 0.6164, 0.7612], ["O", 0.935, 0.4567, 0.5612], ["O", 0.6937, 0.5126, 0.877], ["O", 0.8857, 0.5058, 0.8197], ["O", 0.4902, 0.5187, 0.9133], ["Ta", 0.2919, 0.562, 0.6684], ["Ta", 0.8824, 0.9224, 0.826], ["O", 0.3275, 0.7467, 0.8294], ["Ta", 0.0548, 0.5215, 0.5905], ["Al", 0.6929, 0.759, 0.7742], ["O", 0.5784, 0.4594, 0.7191], ["O", 0.1893, 0.5856, 0.6267], ["O", 0.2095, 0.1979, 0.6519], ["Ta", 0.8044, 0.2793, 0.7099], ["O", 0.1445, 0.7198, 0.7844], ["Al", 0.8889, 0.4917, 0.5125], ["O", 0.0936, 0.6392, 0.8642], ["O", 0.2793, 0.8793, 0.9733], ["O", 0.9255, 0.331, 0.6783], ["Ta", 0.1759, 0.8282, 0.6678], ["Ta", 0.4588, 0.7537, 0.7153], ["O", 0.4109, 0.6073, 0.5434], ["Al", 0.8532, 0.5237, 0.7691], ["O", 0.5505, 0.6904, 0.8534], ["O", 0.9416, 0.4941, 0.893], ["O", 0.0814, 0.3699, 0.6157], ["O", 0.5599, 0.355, 0.7913], ["O", 0.0524, 0.7501, 0.686], ["O", 0.0784, 0.0296, 0.5675], ["O", 0.3139, 0.7485, 0.6748], ["O", 0.1073, 0.4955, 0.7924], ["O", 0.174, 0.4036, 0.8682], ["O", 0.6525, 0.175, 0.9765], ["O", 0.4419, 0.3644, 0.978], ["Ta", 0.8193, 0.425, 0.8677], ["O", 0.9887, 0.3166, 0.8463], ["O", 0.5175, 0.1762, 0.5639], ["Ta", 0.6975, 0.8708, 0.56], ["O", 0.2024, 0.7696, 0.9034], ["O", 0.5253, 0.7612, 0.9346], ["O", 0.7237, 0.8531, 0.7343], ["O", 0.7668, 0.1467, 0.5033], ["O", 0.6803, 0.3857, 0.9523], ["O", 0.7452, 0.6962, 0.9179], ["O", 0.9864, 0.7688, 0.4846], ["O", 0.7685, 0.8851, 0.5035], ["O", 0.6954, 0.2671, 0.6675], ["O", 0.8108, 0.3933, 0.7491], ["Al", 0.4883, 0.0439, 0.588], ["Al", 0.9469, 0.0791, 0.5846], ["Ta", 0.0232, 0.1247, 0.9351], ["O", 0.1443, 0.0135, 0.9307], ["O", 0.6065, 0.5834, 0.9752], ["Ta", 0.6821, 0.8496, 0.6745], ["O", 0.7738, 0.81, 0.8147], ["O", 0.5636, 0.0745, 0.4723], ["O", 0.6436, 0.7336, 0.5449], ["O", 0.8166, 0.2797, 0.8996], ["Al", 0.5516, 0.9012, 0.9138], ["O", 0.8399, 0.3584, 0.4968], ["Ta", 0.3094, 0.5158, 0.5174], ["O", 0.8651, 0.1206, 0.9517], ["O", 0.8862, 0.9664, 0.7688], ["O", 0.5724, 0.5905, 0.4757], ["Ta", 0.1716, 0.7741, 0.8369]]}, "definitions": "The barrier for holes is the channel's valence edge less the insulator's, and that for electrons is the insulator's conduction edge less the channel's. By our own rule, the glass's valence edge passes over one filled level for every 20 anions, which in oxides usually puts it 0.2 to 0.7 eV under the highest, and with nitrogen can put it further. Its conduction edge passes over up to as many empty levels that are spread over fewer than ten atoms.", "run_times": ["r²SCAN and HSE06 on the channel's crystal in our DFT code (8 atoms): 279 s on 16 vCPUs (AMD EPYC).", "melt, quench and vibrations of the glass with PET-MAD, 6 runs (105 atoms): 1,544 to 1,998 s each on 4 vCPUs (AMD EPYC, Intel Xeon).", "r²SCAN relaxation of the glass in our DFT code, 6 runs (105 atoms): 143 to 488 s each on 16 vCPUs (AMD EPYC).", "levels of the glass in our DFT code, once with HSE06 and twice with dielectric-dependent PBE0, 6 runs (105 atoms): 181 to 343 s each on 16 vCPUs (AMD EPYC).", "melt and quench of the insulator on the channel with PET-MAD, 10 runs (249 atoms): 1,349 to 2,766 s each on 16 vCPUs (AMD EPYC).", "r²SCAN relaxation of the stack in our DFT code, 10 runs (249 atoms): 269 to 1,065 s each on 16 vCPUs (AMD EPYC, Intel Xeon)."]}